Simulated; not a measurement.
{"material": "amorphous Hf₃₆La₃₄Zr₃₀ oxide", "family": "amorphous high-κ oxides", "design": {"base": "Zr", "second": "Hf", "second_percent": 36, "third": "La", "third_percent": 34, "fourth": null, "fourth_percent": 0, "nitrogen": 0}, "nominal_atomic_percent": {"Hf": 12.72, "La": 12.01, "O": 64.66, "Zr": 10.6}, "method": "The learned potential PET-MAD-S 1.6 cooled 6 melts of about 100 atoms (starting temperature 4400 to 4500 K) at 96 to 99 K/ps, with its pressure corrected to DFT's, to 45% of their starting temperature, and then to 300 K in a few ps. r²SCAN+rVV10 then relaxed each glass's atoms and volume at 0 K. Springs kept the hot anions from pairing. So fast a quench leaves more disorder than a real glass has, and the composition may really crystallise or unmix. VASP then calculated the cells in r²SCAN+rVV10 at one k-point, without spin. A cell counts as relaxed if no force is over 0.15 eV/Å. A learned potential proposes how the ions follow a strain or a field, and directions in which it slides are pinned. That can leave one cell's modulus a fifth too high. The moduli are Voigt's averages, an upper bound. Neighbours are counted within 1.32 times the cation's usual distance to its three nearest anions, and their means are over the cations. The mean bond length averages each kind of bond's median. The formation energy is from the elements' crystals and molecules, whose runs had their own cutoff and k-meshes, with no correction. The electrons' responses are plain r²SCAN's. The spectrum is of independent electrons on a finer mesh, with the empty bands raised by HSE06's shift. Tauc's line is fitted where α is 30,000 to 200,000 per cm, and no gap is given where it ends well below the cells' lowest transitions. The index is at 633 nm, from ε∞ in a finite field, with that spectrum's dispersion.", "check_against_measurements": {"summary": "Against measurements on dense films and bulk glasses of oxides and oxynitrides, this method's mean error, and its root-mean-square error in a change, were: density 1% low and 5% (45 cases); Young's modulus 18% low and 21% (29 cases); index 1% high and 3% (34 cases); dielectric constant κ 3% low and 37% (76 cases); Tauc gap 13% low and 23% (31 cases, and 1 with no value). Over amorphous materials of all sorts, they were 1% high and 2% for 50 bond lengths, and 1% high and 13% for 53 coordination numbers. No formation energy or thermal conductivity was compared.", "properties": {"density": {"bar": "met", "least_change_taken_as_resolved": "12%"}, "Young's modulus": {"bar": "missed, with an error in a change of 21% (23% among films), against a bar of 11% and 64% for predicting no change", "least_change_taken_as_resolved": "26%"}, "refractive index": {"bar": "missed, with an error in a change of 4.1% among films, against a bar of 3.5% and 19% for predicting no change", "least_change_taken_as_resolved": "7%"}, "dielectric constant κ": {"bar": "missed, with an error in a change of 37% (45% among films), against a bar of 15% and 90% for predicting no change", "least_change_taken_as_resolved": "57%"}, "Tauc gap": {"bar": "missed, with an error in a change of 23%, against a bar of 9% and 39% for predicting no change", "least_change_taken_as_resolved": "26%"}, "mean bond length": {"bar": "missed, with an error in a change of 2.7% among films, against a bar of 2% and 22% for predicting no change", "least_change_taken_as_resolved": "4%"}, "mean coordination number": {"bar": "missed, with an error in a change of 13% (15% among films), against a bar of 10% and 69% for predicting no change", "least_change_taken_as_resolved": "17%"}}}, "known_limit": "In the comparison with measurements, five of nine films with much La or Zr had a calculated κ of 1.6 to 1.8 times the measured one, though two of LaLuO₃ had a third too little. So a rise in κ that comes from adding either may not be real.", "density_g_per_cm3": {"mean": 7.153, "standard_error": 0.091, "cells": 6}, "youngs_modulus_gpa": {"mean": 115.073, "standard_error": 8.554, "cells": 6}, "refractive_index": {"mean": 2.11, "standard_error": 0.019, "cells": 4}, "static_dielectric_constant": {"mean": 23.152, "standard_error": 1.009, "cells": 4}, "tauc_gap_ev": {"mean": 5.313, "standard_error": 0.094, "cells": 4}, "mean_coordination": {"mean": 6.615, "standard_error": 0.094, "cells": 6}, "mean_bond_length_angstrom": {"mean": 2.261, "standard_error": 0.007, "cells": 6}, "formation_energy_ev_per_atom": {"mean": -3.742, "standard_error": 0.01, "cells": 6}, "reuss_lower_bound_on_youngs_modulus_gpa": 102.244, "neighbours": {"Hf": {"O": {"number": 6.143, "median_distance_angstrom": 2.1}}, "La": {"O": {"number": 7.389, "median_distance_angstrom": 2.505}}, "O": {"Hf": {"number": 1.213, "median_distance_angstrom": 2.1}, "La": {"number": 1.364, "median_distance_angstrom": 2.505}, "Zr": {"number": 1.036, "median_distance_angstrom": 2.13}}, "Zr": {"O": {"number": 6.312, "median_distance_angstrom": 2.13}}}, "spectrum": {"note": "Near and below the gap it includes the defect states that so fast a quench leaves.", "photon_energy_ev": [4.3, 4.8, 5.3, 5.8, 6.3, 6.8, 7.3, 7.8, 8.3], "epsilon_2": [0.0, 0.003, 0.048, 0.407, 1.522, 3.224, 4.685, 5.195, 5.334]}, "notes_on_the_results": {"remarks": ["HSE06's highest filled and lowest empty levels at Γ, which may be a defect's, lie 5.08, 4.79, 4.81, 5.44 eV apart in the cells. It puts the six levels on each side of the gap 1.13 eV further apart, on average, than r²SCAN does.", "Tauc's line is fitted to the cells' mean r²SCAN spectrum of independent electrons, raised by that much, where α is 30,000 to 200,000 cm⁻¹. α first reaches 10,000 cm⁻¹ at 5.45 eV and 100,000 cm⁻¹ at 6.10 eV.", "The cells' own indices are 2.069, 2.134, 2.150, 2.088, and those cells' mean density is 7.209 g/cm³."]}, "run_times": ["melt and quench on the learned potential PET-MAD-S 1.6 (with VASP's single points, to correct its pressure), 6 runs (99 to 102 atoms): 4,950 to 7,962 s each on 4 vCPUs (AMD EPYC, Intel Xeon).", "r²SCAN+rVV10 relaxation in VASP, 6 runs (99 to 102 atoms): 416 to 1,715 s each on 16 vCPUs (AMD EPYC, Intel Xeon).", "r²SCAN response to a field in VASP, 4 runs (99 to 102 atoms): 1,873 to 4,476 s each on 16 vCPUs (AMD EPYC, Intel Xeon).", "r²SCAN response to a field in VASP (again, by damped steps, as the Born charges had missed their sum rule), 2 runs (99 to 102 atoms): 3,258 to 4,797 s each on 16 vCPUs (AMD EPYC, Intel Xeon).", "r²SCAN+rVV10 force constants in VASP, 4 runs (99 to 102 atoms): 886 to 1,109 s each on 16 vCPUs (AMD EPYC, Intel Xeon).", "r²SCAN+rVV10 elastic constants in VASP, 6 runs (99 to 102 atoms): 1,206 to 3,062 s each on 16 vCPUs (AMD EPYC, Intel Xeon).", "HSE06 levels in VASP, 4 runs (99 to 102 atoms): 332 to 457 s each on 16 vCPUs (AMD EPYC, Intel Xeon).", "r²SCAN optical spectrum in VASP, 4 runs (99 to 102 atoms): 869 to 1,798 s each on 16 vCPUs (AMD EPYC, Intel Xeon)."]}